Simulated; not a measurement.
{"formula": "RbFeMo2O8", "space_group": "P-3m1", "property": "relaxed structure and ground state", "method": {"name": "vdW-DF2", "program": "VASP 6.6.1", "in_general": "The crystal is relaxed with density functional theory in VASP, a plane-wave PAW code, using vdW-DF2, a nonlocal van der Waals functional, with spin. DFT starts from a learned potential's guess (PET-MAD or PET-OMat) where that lies near the starting structure, and from the starting structure too where the guess goes far. A few collinear magnetic orders are tried wherever a moment survives, and the relaxation keeps the starting symmetry unless such an order lowers it. All this is at 0 K, for perfectly ordered crystals, without zero-point energy, spin–orbit coupling or a Hubbard U. VASP gives the energies, forces and stresses, and our own optimiser moves the atoms and the cell, with the stress corrected for the finite cutoff.", "caveats": ["This functional's exchange is a GGA's, which makes a magnetic insulator's gap far too narrow, or closes it. In our test rev-vdW-DF2 gave NiCl₂ 1.0 eV, where HSE06 gave 4.2."]}, "notes": ["This functional's exchange is a GGA's, which makes a magnetic insulator's gap far too narrow, or closes it. In our test rev-vdW-DF2 gave NiCl₂ 1.0 eV, where HSE06 gave 4.2."], "caution": "Some of these results are doubtful; see the notes after them.", "structure": {"cell": {"a": 5.817, "c": 7.586}, "sites": [["Rb", "1a", 0, 0, 0], ["Fe", "1b", 0, 0, 0.5], ["Mo", "2d", "1/3", "2/3", 0.2659], ["O", "2d", "1/3", "2/3", 0.034], ["O", "6i", 0.1623, 0.8377, 0.3406]], "relaxed_in": "vdW-DF2", "starting_structure": "a calculated one from the Materials Project", "before_relaxation": {"space_group": "P-3m1", "cell": {"a": 5.788, "c": 7.877}, "sites": [["Rb", "1a", 0, 0, 0], ["Fe", "1b", 0, 0, 0.5], ["Mo", "2d", "1/3", "2/3", 0.2791], ["O", "2d", "1/3", "2/3", 0.0568], ["O", "6i", 0.1614, 0.8386, 0.3486]]}}, "values": {"volume_Å3_per_atom": 18.53, "density_g_per_cm3": 3.44, "formation_energy_eV_per_atom": -2.203, "band_gap_eV": 1.09, "least_direct_gap_eV": 1.11, "magnetic_order": "antiferromagnetic", "net_spin_moment_μB_per_formula_unit": 0.0, "largest_atomic_spin_moment_μB": 3.79}, "notes_on_the_results": {"notes": ["Relaxed RbFeMo₂O₈: space group P-3m1, 12 atoms in the primitive cell, 18.53 Å³ per atom, 3.44 g/cm³", "Neighbours: Rb has 12 O (6 at 3.06 and 6 at 3.37 Å). Fe has 6 O at 2.03 Å [FeO₆ octahedron]. Mo has 4 O (1 at 1.76 and 3 at 1.81 Å) [MoO₄ tetrahedron]. O1 has 1 Mo at 1.76 Å and 3 Rb at 3.37 Å. O2 has 1 Mo at 1.81 Å, 1 Fe at 2.03 Å (Mo–O–Fe 162°) and 1 Rb at 3.06 Å. The shortest Rb–Fe distance is 3.79 Å, Fe–Mo 3.80 Å and Rb–Mo 3.92 Å.", "Formation energy: −2.203 eV per atom, from bcc Rb (space group Im-3m), ferromagnetic bcc Fe (space group Im-3m), bcc Mo (space group Im-3m) and O₂ molecules.", "Magnetism: antiferromagnetic, with no net moment. Spins are opposed in 2/3 of the Fe–Fe pairs at 5.82 Å and in none at 7.59 Å. The spins form alternating (100) layers, 5.0 Å apart. The moments within atomic spheres, whose radii are about 0.4 of each atom's shortest bond and so grow with it, are Fe ±3.79, O2 ±0.08 μB.", "This is the lowest state found from five collinear starts. On the structure relaxed from parallel spins, rougher runs with fewer k-points give the states these energies in meV per Fe, by the share of Fe–Fe pairs that are opposed: this order (2/3 at 5.82 Å and none at 7.59 Å), −11.4; 2/3 at 5.82 Å and all at 7.59 Å, −8.9; none at 5.82 Å and all at 7.59 Å, −0.4; parallel, 0. With the full k-points, and relaxed only where that promised a gain, this state lies 11.4 meV per Fe below parallel spins. Relaxing this order promised next to no gain, so its structure is the one to which the parallel start relaxed. The list leaves out the state without moments, which lies at +981.", "By our own fit to the orders' energies, the Fe–Fe pairs at 5.82 Å favour opposed spins, yet this order has 1/3 of them parallel. So a non-collinear order, which this search leaves out, is likely to be lower.", "Band gap (vdW-DF2): 1.09 eV, indirect. The least direct gap is 1.11 eV. That is in the zone of the magnetic cell, which is twice as large as the crystal's primitive cell and folds its bands."]}, "run_times": {"this_calculation": ["VASP, vdW-DF2 single point, 7 runs (12 atoms): from 43 s (48 k-points, light settings) to 2.8 min (288 k-points) on 16 vCPUs, summing to 14 min.", "VASP, vdW-DF2 single point, 4 runs (24 atoms, spin-polarised): from 5.0 min to 22 min (both of those: 32 k-points, light settings) on 32 vCPUs, summing to 50 min.", "The learned potential PET-OMat, finite-difference Hessian to precondition DFT's relaxation, 3 runs (12 atoms): 8 to 9 s each on 4 vCPUs (Intel Xeon), summing to 26 s.", "VASP, vdW-DF2 relaxation, 3 runs (12 atoms): from 5.0 min (108 k-points, 3 steps) to 5.5 min (48 k-points, 5 steps) on 16 vCPUs (AMD EPYC), summing to 15 min.", "VASP, vdW-DF2 single point with band energies (24 atoms, 72 k-points, bands at 119 k-points, spin-polarised): 57 min on 32 vCPUs (AMD EPYC).", "Together these used 65 vCPU-hours."]}}